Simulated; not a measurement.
{"formula": "Ti2(SO4)3", "space_group": "P-1", "property": "Raman spectrum", "method": {"name": "harmonic modes at Γ, from force constants by displacements in r²SCAN+U", "program": "The DFT code, with our own scripts for the modes and their symmetries", "known_error": "In our tests on 11 magnets with a gap, ten of them with a U, half of 62 measured Raman lines were met within 1.2%, and nine in ten within 3.8%."}, "notes": ["Only a few kinds of bond are examined in naming a mode's motion, so it may also stretch others.", "Scattering by magnons is left out.", "The remaining notes are on the crystal's structure and ground state.", "r²SCAN+U can choose the wrong magnetic order, or give one to a crystal that really has none.", "A U can give moments to a compound with one d electron that really has none, as it does the metal SrVO₃, and VO₂, whose ions really pair.", "With a U, an order of the d orbitals can distort a crystal far more than it really does."], "caution": "The crystal's structure or ground state is in some doubt; see the notes after the results.", "structure": {"cell": {"a": 8.4, "b": 8.406, "c": 8.924, "alpha": 62.94, "beta": 62.1, "gamma": 60.76}, "sites": [["Ti", "2i", 0.1438, 0.1425, 0.068], ["Ti", "2i", 0.3526, 0.3543, 0.4474], ["S", "2i", 0.0325, 0.4677, 0.2471], ["S", "2i", 0.2524, 0.9631, 0.7497], ["S", "2i", 0.4512, 0.7551, 0.2557], ["O", "2i", 0.02, 0.62, 0.0794], ["O", "2i", 0.1136, 0.2809, 0.2156], ["O", "2i", 0.1171, 0.893, 0.762], ["O", "2i", 0.1598, 0.4769, 0.3101], ["O", "2i", 0.1601, 0.5143, 0.6202], ["O", "2i", 0.2042, 0.9848, 0.9234], ["O", "2i", 0.2339, 0.1514, 0.6142], ["O", "2i", 0.2622, 0.8891, 0.2363], ["O", "2i", 0.3949, 0.2007, 0.907], ["O", "2i", 0.4511, 0.83, 0.7054], ["O", "2i", 0.465, 0.7685, 0.4083], ["O", "2i", 0.4657, 0.5593, 0.2892]], "relaxed_in": "r²SCAN+U (U = 1.4 eV on Ti)", "starting_structure": "a calculated one from the Materials Project"}, "values": {"lines_allowed_by_symmetry": 51, "strongest_line_cm-1": null, "strongest_line_percent_of_area": null, "strongest_line_efficiency_1e-9_per_cm_per_sr": null, "total_efficiency_1e-9_per_cm_per_sr": null, "lines": [{"frequency_cm-1": 49, "symmetry": "Ag", "kinetic_energy_and_motion": "O 91%; turns SO₄ groups"}, {"frequency_cm-1": 69, "symmetry": "Ag", "kinetic_energy_and_motion": "O 88%; turns SO₄ groups"}, {"frequency_cm-1": 109, "symmetry": "Ag", "kinetic_energy_and_motion": "O 78%, Ti 16%; turns SO₄ groups"}, {"frequency_cm-1": 111, "symmetry": "Ag", "kinetic_energy_and_motion": "O 72%, S 21%; shifts SO₄ groups"}, {"frequency_cm-1": 114, "symmetry": "Ag", "kinetic_energy_and_motion": "O 69%, S 19%; shifts SO₄ groups"}, {"frequency_cm-1": 126, "symmetry": "Ag", "kinetic_energy_and_motion": "O 81%; turns SO₄ groups"}, {"frequency_cm-1": 131, "symmetry": "Ag", "kinetic_energy_and_motion": "O 76%, S 17%"}, {"frequency_cm-1": 141, "symmetry": "Ag", "kinetic_energy_and_motion": "O 71%"}, {"frequency_cm-1": 147, "symmetry": "Ag", "kinetic_energy_and_motion": "O 53%, Ti 25%, S 22%; shifts SO₄ groups"}, {"frequency_cm-1": 152, "symmetry": "Ag", "kinetic_energy_and_motion": "O 56%, Ti 23%, S 20%"}, {"frequency_cm-1": 158, "symmetry": "Ag", "kinetic_energy_and_motion": "O 80%; turns SO₄ groups"}, {"frequency_cm-1": 164, "symmetry": "Ag", "kinetic_energy_and_motion": "O 48%, Ti 27%, S 25%; shifts SO₄ groups"}, {"frequency_cm-1": 165, "symmetry": "Ag", "kinetic_energy_and_motion": "O 71%, S 16%"}, {"frequency_cm-1": 177, "symmetry": "Ag", "kinetic_energy_and_motion": "O 87%; turns SO₄ groups"}, {"frequency_cm-1": 191, "symmetry": "Ag", "kinetic_energy_and_motion": "O 84%"}, {"frequency_cm-1": 225, "symmetry": "Ag", "kinetic_energy_and_motion": "O 89%; turns SO₄ groups"}, {"frequency_cm-1": 237, "symmetry": "Ag", "kinetic_energy_and_motion": "O 73%, Ti 17%"}, {"frequency_cm-1": 260, "symmetry": "Ag", "kinetic_energy_and_motion": "Ti 57%, O 38%"}, {"frequency_cm-1": 298, "symmetry": "Ag", "kinetic_energy_and_motion": "O 67%, S 17%, Ti 16%; shifts SO₄ groups"}, {"frequency_cm-1": 313, "symmetry": "Ag", "kinetic_energy_and_motion": "Ti 54%, O 43%; stretches Ti–O"}, {"frequency_cm-1": 316, "symmetry": "Ag", "kinetic_energy_and_motion": "Ti 55%, O 39%; stretches Ti–O"}, {"frequency_cm-1": 324, "symmetry": "Ag", "kinetic_energy_and_motion": "Ti 51%, O 44%"}, {"frequency_cm-1": 334, "symmetry": "Ag", "kinetic_energy_and_motion": "Ti 51%, O 44%; stretches Ti–O"}, {"frequency_cm-1": 342, "symmetry": "Ag", "kinetic_energy_and_motion": "Ti 62%, O 35%"}, {"frequency_cm-1": 437, "symmetry": "Ag", "kinetic_energy_and_motion": "O 96%; bends SO₄ groups"}, {"frequency_cm-1": 440, "symmetry": "Ag", "kinetic_energy_and_motion": "O 95%; bends SO₄ groups"}, {"frequency_cm-1": 451, "symmetry": "Ag", "kinetic_energy_and_motion": "O 96%; bends SO₄ groups"}, {"frequency_cm-1": 457, "symmetry": "Ag", "kinetic_energy_and_motion": "O 98%; bends SO₄ groups"}, {"frequency_cm-1": 459, "symmetry": "Ag", "kinetic_energy_and_motion": "O 95%; bends SO₄ groups"}, {"frequency_cm-1": 466, "symmetry": "Ag", "kinetic_energy_and_motion": "O 95%; bends SO₄ groups"}, {"frequency_cm-1": 585, "symmetry": "Ag", "kinetic_energy_and_motion": "O 69%, S 30%; bends SO₄ groups"}, {"frequency_cm-1": 591, "symmetry": "Ag", "kinetic_energy_and_motion": "O 71%, S 28%; bends SO₄ groups"}, {"frequency_cm-1": 606, "symmetry": "Ag", "kinetic_energy_and_motion": "O 71%, S 29%; bends SO₄ groups"}, {"frequency_cm-1": 616, "symmetry": "Ag", "kinetic_energy_and_motion": "O 72%, S 24%; bends SO₄ groups"}, {"frequency_cm-1": 623, "symmetry": "Ag", "kinetic_energy_and_motion": "O 71%, S 23%; bends SO₄ groups"}, {"frequency_cm-1": 630, "symmetry": "Ag", "kinetic_energy_and_motion": "O 69%, S 25%; bends SO₄ groups"}, {"frequency_cm-1": 653, "symmetry": "Ag", "kinetic_energy_and_motion": "O 71%, S 26%; bends SO₄ groups"}, {"frequency_cm-1": 655, "symmetry": "Ag", "kinetic_energy_and_motion": "O 70%, S 27%; bends SO₄ groups"}, {"frequency_cm-1": 679, "symmetry": "Ag", "kinetic_energy_and_motion": "O 71%, S 23%; bends SO₄ groups"}, {"frequency_cm-1": 1006, "symmetry": "Ag", "kinetic_energy_and_motion": "O 56%, S 44%; stretches S–O antisymmetrically"}, {"frequency_cm-1": 1048, "symmetry": "Ag", "kinetic_energy_and_motion": "O 68%, S 32%; stretches S–O antisymmetrically"}, {"frequency_cm-1": 1059, "symmetry": "Ag", "kinetic_energy_and_motion": "O 93%; stretches S–O"}, {"frequency_cm-1": 1064, "symmetry": "Ag", "kinetic_energy_and_motion": "O 88%; stretches S–O"}, {"frequency_cm-1": 1075, "symmetry": "Ag", "kinetic_energy_and_motion": "O 88%; stretches S–O"}, {"frequency_cm-1": 1080, "symmetry": "Ag", "kinetic_energy_and_motion": "O 67%, S 32%; stretches S–O antisymmetrically"}, {"frequency_cm-1": 1107, "symmetry": "Ag", "kinetic_energy_and_motion": "O 60%, S 40%; stretches S–O antisymmetrically"}, {"frequency_cm-1": 1115, "symmetry": "Ag", "kinetic_energy_and_motion": "O 59%, S 41%; stretches S–O antisymmetrically"}, {"frequency_cm-1": 1137, "symmetry": "Ag", "kinetic_energy_and_motion": "O 58%, S 42%; stretches S–O antisymmetrically"}, {"frequency_cm-1": 1144, "symmetry": "Ag", "kinetic_energy_and_motion": "O 60%, S 40%; stretches S–O antisymmetrically"}, {"frequency_cm-1": 1169, "symmetry": "Ag", "kinetic_energy_and_motion": "O 58%, S 42%; stretches S–O antisymmetrically"}, {"frequency_cm-1": 1268, "symmetry": "Ag", "kinetic_energy_and_motion": "O 60%, S 40%; stretches S–O antisymmetrically"}], "optical_modes_by_where_symmetry_allows_them": {"Raman": "51Ag", "infrared": "48Au"}}, "ground_state": {"method": "r²SCAN+U", "program": "dft", "energy_above_hull_meV_per_atom": 9, "magnetic_order": "ferromagnetic", "kind_of_order_is_decided_in_this_method": false}, "notes_on_the_results": {"notes": ["The lines' areas aren't calculated. The DFT code gives a magnet's only in a GGA, and in PBEsol without a U this one has no gap, or almost none.", "A separate calculation of its harmonic spectrum, by frozen waves, found no imaginary mode at its own wavevectors.", "The remaining notes are on the crystal's structure and ground state.", "The crystal's relaxation began in space group R-3 with 34 atoms in the primitive cell, and didn't keep that symmetry.", "The magnetic order is undecided, since the lowest states are too close to rank with confidence.", "The gap depends on the order: in r²SCAN+U and on the same k-points, another state, with opposed spins and no net moment, has a gap that is 0.07 eV wider."]}, "run_times": {"this_property": ["r²SCAN+U finite-difference Γ-point phonons with their ground state (34 atoms, 48 k-points, spin-polarised): 3.0 h on 16 vCPUs (AMD EPYC).", "PBEsol single point (34 atoms, 3×3×3 k-mesh, spin-polarised): 17 s on 16 vCPUs (Intel Xeon).", "Together these used 47 vCPU-hours."]}}